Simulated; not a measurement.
{"formula": "Sc2Fe3Si", "space_group": "P6_3/mmc", "property": "plasma frequency and Fermi velocity", "method": {"name": "r²SCAN", "program": "The DFT code and BoltzTraP2 26.3.1", "known_error": "In our tests on 28 metals, its plasma frequencies missed the measured ones by 13% in the median and were mostly too high, most of all in the magnets Fe and FeSn, at 1.7 and 2.6 times the measured."}, "notes": ["BoltzTraP2 interpolated the bands from 280 irreducible k-points. The sums over the Fermi surface are at 300 K, without spin–orbit coupling. The plasma frequency is Drude's, unscreened. All electrons are taken to have one mean free path λ, which isn't calculated. Correlations that make electrons heavier are left out.", "These are the figures of the magnetic order that is given, and can change much with that order.", "The remaining notes are on the crystal's structure and ground state.", "r²SCAN can give a metal moments that are too large, or that the real one lacks, and can choose the wrong order."], "caution": "Some of these results are doubtful; see the notes after them.", "structure": {"cell": {"a": 4.994, "c": 8.052}, "sites": [["Sc", "4f", "1/3", "2/3", 0.0607], ["Fe", "6h", 0.8297, 0.6594, 0.25], ["Si", "2a", 0, 0, 0]], "relaxed_in": "r²SCAN", "starting_structure": "a calculated one from the Materials Project"}, "values": {"plasma_frequency_eV": 1.05, "rms_fermi_velocity_1e5_m_per_s": 1.91, "resistivity_times_mean_free_path_1e-16_ohm_m2": 90.4, "lowest_plasma_frequency_eV": 0.96, "highest_plasma_frequency_eV": 1.2, "resistivity_times_mean_free_path_along_best_axis_1e-16_ohm_m2": 67.9, "resistivity_times_mean_free_path_along_worst_axis_1e-16_ohm_m2": 108}, "ground_state": {"method": "r²SCAN", "program": "dft", "energy_above_hull_meV_per_atom": 0, "magnetic_order": "antiferromagnetic"}, "notes_on_the_results": {"notes": ["The plasma frequency is 0.96 eV in the ab plane and 1.20 along c, with a root mean square of 1.05.", "The resistivity times λ is 108 × 10⁻¹⁶ Ω m² in the ab plane and 67.9 along c, with a harmonic mean of 90.4.", "In this method it has few carriers, whose number rests on a slight overlap of the bands, so these figures are only rough."]}, "run_times": {"this_property": ["r²SCAN single point with band energies, 5 runs (12 atoms, 600 k-points, spin-polarised): from 38 s (bands at 105 k-points) to 2.5 min (bands at 320 k-points) on 16 vCPUs, summing to 7.5 min.", "BoltzTraP2, band interpolation and Boltzmann transport, 3 runs (12 atoms, 14 bands): from 5 s (56 irreducible k-points) to 6 s (280 irreducible k-points) on 4 vCPUs (AMD EPYC), summing to 17 s.", "Together these used 2.0 vCPU-hours."]}}